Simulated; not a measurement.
{"formula": "VMoC", "space_group": "P3m1", "property": "electric field gradients and quadrupole couplings", "method": {"name": "r²SCAN", "program": "dft", "known_error": "In our tests on 74 crystals, 83 quadrupole couplings of various elements lay typically 10% from the measured ones, and within 25% four times in five, though small ones can be far off."}, "notes": ["The gradients are for atoms at rest. Vzz is the tensor's principal value of largest size. A coupling is the size of eQVzz/h, for the isotope's tabulated quadrupole moment Q (Stone, IAEA, INDC(NDS)-0833, 2021)."], "caution": "Some of these results are doubtful; see the notes after them.", "values": {"sites": {"V": {"Vzz_1e21_V_per_m2": -1.61, "asymmetry": 0.0, "Vzz_axis": "along c", "isotope": "51V", "quadrupole_coupling_size_MHz": 2.02, "highest_NQR_line_MHz": 0.432}, "Mo": {"Vzz_1e21_V_per_m2": -3.02, "asymmetry": 0.0, "isotope": "95Mo", "quadrupole_coupling_size_MHz": 1.61, "highest_NQR_line_MHz": 0.482}, "C": {"Vzz_1e21_V_per_m2": -0.06, "asymmetry": 0.0}}}, "structure": {"cell": {"a": 2.97, "c": 4.562}, "sites": [["V", "1a", 0, 0, 0], ["Mo", "1b", "1/3", "2/3", 0.4963], ["C", "1c", "2/3", "1/3", 0.766]], "relaxed_in": "r²SCAN", "starting_structure": "a calculated one from the Alexandria database"}, "ground_state": {"method": "r²SCAN", "program": "dft", "energy_above_hull_meV_per_atom": 72, "magnetic_order": "none"}, "notes_on_the_results": {"notes": ["By Löwdin's projections, V's d orbitals hold 3.83 electrons, and dxy + dx²−y² − (dxz + dyz)/2 − dz² is −0.05, with z along the axis of Vzz. These counts move charge from anions to cations, so they compare only between sites with like neighbours, and to about 0.03 electron. A positive imbalance makes Vzz more positive, but uneven p orbitals, which aren't counted, often outweigh it.", "At Mo and C, a coarser mesh of k-points may change the gradient by up to a quarter, or by 0.04 × 10²¹ V/m² where it is small."]}, "run_times": {"this_property": ["r²SCAN single point with electric field gradients (3 atoms, 36,100 k-points): 18 s on 16 vCPUs (AMD EPYC).", "r²SCAN single point with electric field gradients (3 atoms, 12,150 k-points): 32 s on 4 vCPUs (AMD EPYC).", "r²SCAN single point (3 atoms, 7,260 k-points): 19 s on 4 vCPUs (AMD EPYC).", "Together these used 8.2 vCPU-minutes."]}}